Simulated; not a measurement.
{"formula": "La2Ni5Cu5", "space_group": "Pmmm", "property": "relaxed structure and formation energy", "method": {"name": "r²SCAN", "program": "dft", "known_error": "On alloys and other crystals with few anions or none in our tests, it missed measured formation enthalpies by 0.05 eV per atom and volumes by 1.5% on average. Its competing phases and elements may have used any of our builds. Put on one zero, their energies agreed within 0.13 meV per atom in nine of ten, but about one magnetic run in fifty ended in another state."}, "notes": ["A learned potential took the relaxation's first steps, and DFT finished it. No distortion of lower symmetry was looked for, except any that an order of spins or orbitals brings, so the crystal may be unstable against one.", "The hull is built from a list of measured and predicted phases of these elements, in the same method. Most of those were relaxed by a learned potential and then loosely by DFT, which in a few left the potential's cell as it was.", "In our tests the cohesive energies of 22 transition metals missed by 0.4 eV per atom on average, and a compound carries its elements' errors in proportion.", "The states at the Fermi level are averaged over about 0.1 eV.", "A label such as La1 counts that element's sites, in the structure's order.", "The formation energy is relative to double hcp La, ferromagnetic fcc Ni and fcc Cu.", "Our list of phases has no other structure of this formula, so none was compared.", "The relaxed crystal is itself among the listed phases, one from the Materials Project."], "structure": {"cell": {"a": 3.936, "b": 5.083, "c": 8.761}, "sites": [["La", "1a", 0, 0, 0], ["La", "1g", 0, 0.5, 0.5], ["Ni", "1d", 0.5, 0, 0.5], ["Ni", "4v", 0.5, 0.2486, 0.251], ["Cu", "1f", 0.5, 0.5, 0], ["Cu", "2q", 0, 0, 0.3329], ["Cu", "2r", 0, 0.5, 0.1708]], "relaxed_in": "r²SCAN", "before_relaxation": {"source": "a calculated one from the Materials Project", "space_group": "Pmmm", "cell": {"a": 3.938, "b": 5.081, "c": 8.744}, "sites": [["La", "1a", 0, 0, 0], ["La", "1g", 0, 0.5, 0.5], ["Ni", "1d", 0.5, 0, 0.5], ["Ni", "4v", 0.5, 0.2489, 0.2509], ["Cu", "1f", 0.5, 0.5, 0], ["Cu", "2q", 0, 0, 0.3335], ["Cu", "2r", 0, 0.5, 0.1705]]}}, "values": {"formation_energy_eV_per_atom": -0.212, "energy_above_hull_meV_per_atom": 0, "cohesive_energy_eV_per_atom": 4.43, "band_gap_eV": 0.0, "states_at_fermi_level_per_eV_per_atom": 0.53, "unenhanced_sommerfeld_coefficient_mJ_per_K2_per_mol_of_atoms": 1.24, "density_g_per_cm3": 8.42, "volume_Å3_per_atom": 14.6, "magnetic_order": "none", "dimensions_of_bonding": 3, "is_polar": false, "nearest_neighbours_Å": {"Ni–Cu": 2.45, "Cu–Cu": 2.47, "La–Cu": 2.88}, "neighbours": {"La1": "10 Cu (2 at 2.92, 4 at 2.95 and 4 at 3.21 Å), 8 Ni at 3.21 Å and 2 La at 3.94 Å", "La2": "6 Cu (2 at 2.88 and 4 at 2.93 Å), 12 Ni (8 at 3.20 and 4 at 3.21 Å) and 2 La at 3.94 Å", "Ni1": "4 Cu at 2.45 Å, 4 Ni at 2.52 Å and 4 La at 3.21 Å [icosahedron]", "Ni2": "5 Cu (4 at 2.45 and 1 at 2.54 Å), 3 Ni (1 at 2.52, 1 at 2.53 and 1 at 2.56 Å) and 4 La (2 at 3.20 and 2 at 3.21 Å) [icosahedron]", "Cu1": "4 Cu at 2.47 Å, 4 Ni at 2.54 Å and 4 La at 3.21 Å [icosahedron]", "Cu2": "6 Ni at 2.45 Å, 3 Cu (2 at 2.91 and 1 at 2.93 Å) and 3 La (1 at 2.92 and 2 at 2.93 Å)", "Cu3": "4 Ni at 2.45 Å, 5 Cu (2 at 2.47, 2 at 2.91 and 1 at 2.99 Å) and 3 La (1 at 2.88 and 2 at 2.95 Å)"}, "lowest_mixture_of_other_formulas": [{"formula": "LaNi3Cu2", "space_group": "P6/mmm", "share_of_atoms": 0.5, "formation_energy_eV_per_atom": -0.216, "structure_is_from": "the Materials Project"}, {"formula": "LaNi2Cu3", "space_group": "P6/mmm", "share_of_atoms": 0.5, "formation_energy_eV_per_atom": -0.204, "structure_is_from": "the Materials Project"}], "energy_above_that_mixture_meV_per_atom": -2}, "notes_on_the_results": {"notes": ["No lower state came from starting with parallel or opposed spins."]}, "run_times": {"relaxation_and_ground_state": ["The learned potential PET-OMat, first guess at the structure, which DFT may not use (12 atoms): 9 s on 4 vCPUs (Intel Xeon).", "r²SCAN single point, 12 runs: from 15 s to 2.0 min (both of those: 12 atoms, 180 k-points, spin-polarised, light settings) on 4 vCPUs, summing to 7.8 min.", "r²SCAN single point (24 atoms, 90 k-points, spin-polarised, light settings): 26 s on 16 vCPUs (AMD EPYC).", "r²SCAN relaxation (12 atoms, 210 k-points, 4 steps): 2.2 min on 4 vCPUs (AMD EPYC 7R43).", "r²SCAN single point with band energies (12 atoms, 252 k-points, bands at 236 k-points): 25 s on 4 vCPUs (AMD EPYC 9R45).", "Together these used 49 vCPU-minutes."]}}